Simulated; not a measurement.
{"formula": "V2Ni", "space_group": "Fmmm", "property": "Bader charges", "method": {"name": "r²SCAN, with Bader's analysis of the density", "program": "our DFT code", "known_error": "In our tests on over 100 crystals, our DFT code's and VASP's mean charges of an element differed by 0.01 e in the median, and by about 0.3 e at most, in perchlorates, where our DFT code's match a calculation with all the electrons."}, "notes": ["A Bader charge is not an oxidation state: in a salt it's usually smaller, and in an alloy it also counts how the atoms share the space.", "Our own script averages the atoms' charges, and gives any maximum of the density on a bond between two like atoms of a non-metal or metalloid to those atoms.", "Electrons between the atoms, as in an electride, count as an atom's unless the density has a maximum there."], "values": {"mean_charges_e": {"V": 0.39, "Ni": -0.78}, "mean_basin_volumes_Å3": {"V": 11.6, "Ni": 13.3}}, "structure": {"cell": {"a": 3.236, "b": 3.838, "c": 11.72}, "sites": [["V", "8i", 0, 0, 0.3386], ["Ni", "4a", 0, 0, 0]], "relaxed_in": "r²SCAN", "starting_structure": "a calculated one from the Alexandria database"}, "ground_state": {"method": "r²SCAN", "program": "our DFT code", "energy_above_hull_meV_per_atom": 46, "magnetic_order": "none"}, "run_times": {"this_property": ["Our DFT code, r²SCAN single point with Bader charges (3 atoms, 6,561 k-points): 35 s on 4 vCPUs (Intel Xeon)."]}}